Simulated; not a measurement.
{"formula": "HoCo3B2", "space_group": "P6/mmm", "property": "optical response and colour of a metal", "method": {"name": "r²SCAN", "program": "our DFT code", "known_error": "In our tests on 21 metals, its reflectance near 633 nm missed the measured one by 4 percentage points in the median, but by 19 to 28 in copper, TiN and AuAl₂, and in an earlier test by 38 in VN."}, "notes": ["The spectrum is that of independent particles, without local fields or spin–orbit coupling. The free electrons' damping isn't calculated, but taken as 0.1 eV. The transitions between bands are smeared by 0.1 eV, and their lifetimes, which would smooth peaks and dips, are left out.", "A reflectance is a flat surface's at normal incidence, and the colour is that of its mirror reflection in daylight. They and ε are means over polarisations. The film is free-standing and has that mean ε, and the sunlight is AM1.5G. The sphere is far smaller than the wavelength, and a value for a range is a mean over photon energy.", "These are the figures of the magnetic order that is given, and can change much with that order. The plasma energy and colour can be far off if the moments are false. Its magnetic order, with its orbitals, has less symmetry than the structure, and so adds to any difference between polarisations. Domains, or warmth, would average that part out. The 4f electrons of Ho are held in the core, so every transition from or to them is missing.", "The lowest plasmon is taken as the first energy at which ε₁ rises through zero with an ε₂ under 2, or under 5 if that zero is sharp. The strongest peak of energy loss can lie far higher. Over 8 eV ε₁ often grazes zero, so the plasmon can be many eV wide, and another zero could have counted. Its energy hasn't been tested against measurement.", "The remaining notes are on the crystal's structure and ground state.", "Ho is calculated as trivalent, with its 4f electrons held in the core, so their moment and levels are left out. Its PAW file is pslibrary's, regenerated with an added f projector that was set by agreement with VASP.", "r²SCAN puts the magnetic metals Cr, Fe and Co too low in energy beside many of their compounds, so one that has been made can seem unstable, most of all where that element is among its competing phases.", "r²SCAN can give a metal moments that are too large, or that the real one lacks, and can choose the wrong order."], "structure": {"cell": {"a": 5.008, "c": 2.935}, "sites": [["Ho", "1a", 0, 0, 0], ["Co", "3g", 0.5, 0, 0.5], ["B", "2c", "1/3", "2/3", 0]], "relaxed_in": "r²SCAN", "starting_structure": "a measured one from the Crystallography Open Database"}, "values": {"unscreened_plasma_energy_of_free_electrons_eV": 3.03, "polarisation_of_plasmon_and_onset": "along c", "lowest_plasmon_eV": 13.87, "interband_onset_eV": null, "reflectance_percent": {"450 nm": 48, "550 nm": 52, "633 nm": 56, "650 nm": 56}, "permittivity_at_633_nm": {"ε1": -1.2, "ε2": 21}, "interband_ε2": {"0.5 eV": 52, "0.75 eV": 39, "1 eV": 31, "1.25 eV": 31, "1.5 eV": 28, "2 eV": 20, "3 eV": 12, "5 eV": 8.4}, "plasmonic_quality_−ε1/ε2_at_633_nm": 0.06, "colour_CIELAB": {"L*": 77, "a*": 1, "b*": 4, "C*": 4}, "sunlight_absorbed_by_an_opaque_piece_percent": 44, "daylight_through_a_10_nm_film_percent": 25, "width_of_hyperbolic_range_eV": null, "absorption_of_a_small_sphere_in_water_um2_per_um3": {"400 to 700 nm": 16, "700 to 1350 nm": 4.6}, "mean_interband_ε2_from_800_to_2500_nm": 34}, "ground_state": {"method": "r²SCAN", "program": "our DFT code", "energy_above_hull_meV_per_atom": 15, "magnetic_order_without_4f_moments": "antiferromagnetic"}, "notes_on_the_results": {"notes": ["The free electrons' plasma energy is 3.03 eV (2.0 across c and 4.4 along c). The plasmon is given for light polarised along c, where the crystal conducts best. That polarisation's ε₁ first rises through zero at 1.31 eV, but with an ε₂ of 21 that is too damped to count as a plasmon. The lowest zero that is sharp, or has little loss, is the plasmon at 13.87 eV.", "Up to 8 eV, the mean ε₂ of the transitions between bands has a local peak of 11 at 5.2 eV. For light polarised along c, the ε₂ of the transitions between bands is already over 1 at 0.3 eV, the lowest energy that is looked at, so no onset is given. A clear window, in which it stays under 1 just above the plasmon, is looked for only where the plasmon lies under 5 eV.", "At 633 nm, depending on the polarisation, the reflectance runs from 54 to 57%, a contrast of 3 points.", "The absorption of a small sphere of it in water has no strong, clear peak between 0.5 and 5 eV, but rises to 38 μm² per μm³ by 5 eV. The sphere's plasmon needs ε₁ near −3.5 and a small ε₂.", "From 5.73 eV to 8 eV, the highest that is looked at, ε₁ is negative for one polarisation and positive for another, and that is the widest of several such stretches. But to count as hyperbolic it has to be larger in size than ε₂ in both, and no such range is 0.05 eV wide. Within that stretch it comes nearest at 6.88 eV, where ε is 1.4 + 6.0i across c and −3.4 + 7.7i along c.", "The order of its spins splits polarisations that the structure makes alike, so its contrast between polarisations and any hyperbolic range may owe something to that order, and aren't given as values."]}, "run_times": {"this_property": ["Our DFT code, r²SCAN single point with independent-particle optics (12 atoms, 850 k-points, 83 empty bands, spin-polarised): 31 min on 16 vCPUs (AMD EPYC)."]}}